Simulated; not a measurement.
{"fragment": "AlF3", "formula": "AlF3", "covered_by": "C*, 12 in the cell, or 8.6 a nm²", "face": "Al₃Ta(110)", "about": "Part of a network of reactions for the thermal atomic layer deposition of Al3Ta on itself. The slab was cut from the crystal at rev-vdW-DF2's lattice (a = 3.846, c = 8.550 Å), and is 8.1 Å thick, with its lowest 57% of atoms held and Al outermost. In rev-vdW-DF2 it had the lowest surface energy of 23 endings of 9 low-index faces that aren't polar, each in its smallest cell, at chemical potentials midway between those of the film's equilibria with its two neighbouring solids. In rev-vdW-DF2's tests of this slab with Cl, CO and an adatom, a finer k-mesh than the energies' moved an energy of adsorption by up to 0.01 eV (0.7%), a wider cell (where the site was the same) by 0.01 eV (0.6%), and more held layers by 0.04 eV (2.3%), where the percentages are of those energies' mean size.", "method": "Plane-wave PAW DFT in our DFT code. rev-vdW-DF2 made the structures and vibrations, from starts that learned potentials proposed, and r²SCAN+rVV10, optB88-vdW and RPBE are single points on those structures. optB88-vdW is close kin to rev-vdW-DF2, so their agreement shows little. RPBE has no dispersion, so it binds large fragments too weakly, to the slab and to each other. A star marks what is adsorbed. Energies are electronic, with no zero-point energy unless they say so. PET-MAD ran with D3 dispersion. The slab is Al66Ta18, with its lowest 48 atoms held, in a cell of 1.40 nm² by 25 Å, with a dipole correction. Its k-mesh is 2×2 shifted for structures and 3×3 for energies, which are extrapolated from a Gaussian smearing of 0.2 eV. Each energy had a search for lower electronic states. rev-vdW-DF2's also tested for a magnet, and the other methods have spin only where it found one. In a bond or a structure the slab's atoms are marked (s) and the layer's (l), and z is from the slab's highest atom under the layer alone. Atoms count as bonded within 1.22 times the sum of their covalent radii plus 0.1 Å, and hollows of different stacking aren't told apart. Wavenumbers are with the slab held still, so by the reduced mass the stretch of a bond to one of its atoms is too low, by up to about half where that atom is much the lighter. The layer is held still too, so the stretch of a heavy atom's bond to one of its light atoms can be several times too low. The layer's copies are spectators, and whatever the equation names is added to them. Every structure has that same count, which stay whole on the slab but are arranged anew, and its energy is taken against the layer alone, as its own search arranged it, which needn't be the lowest way. What is added can squeeze the spectators into the rest of a small cell, which can cost more than on a wide face at this coverage. Only a metal atom that is added, bare or in a complex, may bond to spectators, and not if one of its ligands is their like. Any other bond to one counts as another species, and so as another step. Whether such a layer would form, or last at a process's temperature, isn't tested here.", "the_layer_alone_in_rev-vdW-DF2": {"copies_by_their_bonds": {"C to 4 Al and 1 Ta": 6, "C to 3 Al and 1 Ta": 3, "C to 4 Al and 2 Ta": 1, "C to 5 Al and 2 Ta": 1, "C to 5 Al and 1 Ta": 1}, "copies_under_a_slab_atom": 8, "it_rebuilds_the_face": "It moves atoms of the slab by up to about 1.7 Å."}, "known_errors": ["Against 9 binding energies of H, O and small molecules on Ru, Rh and Ir, derived from measurements, the mean absolute error was 0.33 eV (29% of the mean size) in rev-vdW-DF2, 0.49 (43%) in r²SCAN+rVV10, 0.33 (29%) in optB88-vdW and 0.29 (25%) in RPBE. In rev-vdW-DF2, all of them were too strong. RPBE's error is mostly that of NH₃ and two alkanes, which it binds too weakly or not at all. In rev-vdW-DF2, 7 differences between them of over 0.2 eV (0.61 on average) were 25% off, and 100% had the right sign. So rev-vdW-DF2 missed our pass mark (0.2 eV and 25%, with differences under 50% off and 85% right in sign). Trends between faces are barely tested. No measured case had a halogen, a precursor or a large ligand, or was on Mo or a compound.", "In all 26 whole reactions that were checked against tabulated enthalpies (of metal halides, carbonyls and RuO₄), all four methods put the way from the gaseous precursor to the film too far uphill, by a mean 1.6 to 1.9 eV a molecule (47% to 57% of the mean size). Their spread doesn't show this error, and how it's shared among the steps is unknown.", "That check is of clean faces. Among spectators only two values were checked, water's binding among O on Ru and CO's barrier to burning among O on Rh (with 0.44 of a layer, against the measured 0.5), and the mean absolute error was 0.18 eV (20% of the mean size) in rev-vdW-DF2, 0.33 (37%) in r²SCAN+rVV10, 0.18 (21%) in optB88-vdW and 0.27 (30%) in RPBE. These are too few for a pass.", "A lower arrangement may exist. A fragment that is no step's reactant has seldom had such a start.", "Of 161 random states and tops on covered faces, a search twice as long from another seed found one lower by over 0.1 eV for 29 (18%), by 1.12 eV at most, and only a higher one for 25. It found one for 1 of the 2 that had none.", "In 14 random cases with no spin in the narrower cells, VASP's r²SCAN+rVV10 gave the saddles' heights over their two ends within 0.008 eV of this program's on average (1.0% of their mean size), and 0.04 eV at worst."], "search": "The learned potential PET-MAD relaxed 124 starts, and then 112 changes to the lowest. Some were set aside, as two spectators came within bonding distance (61 starts); it broke up (7 starts); one of the slab's atoms left its site (2 starts). Another learned potential relaxed the lowest again. DFT relaxed 2 of the proposed structures.", "reaction": "AlF3(g) → AlF3*", "its_energy_eV": {"covered": {"rev-vdW-DF2": -2.94, "r²SCAN+rVV10": -3.36, "optB88-vdW": -3.04, "RPBE": -2.28, "range": "1.08 eV, 37% of their mean size (0.42 eV without RPBE)", "signs": "agree"}, "clean": {"rev-vdW-DF2": -2.39, "r²SCAN+rVV10": -2.69, "optB88-vdW": -2.41, "RPBE": -1.81}}, "rise_from_the_clean_face_eV": {"rev-vdW-DF2": -0.55, "r²SCAN+rVV10": -0.67, "optB88-vdW": -0.64, "RPBE": -0.47, "range": "0.20 eV, 34% of their mean size (0.12 eV without RPBE)", "signs": "agree"}, "in_rev-vdW-DF2": {"bonded": "Al to 2 Al; F to 1 Al (×2); Al to a spectator's C", "bonded_on_the_clean_face": "Al to 4 Al and 1 Ta; F to 1 Al (×2)", "bonds_to_the_slab_Å": {"Al1–Al(s)": [2.94, 3.11], "F3–Al(s)": [1.98], "F4–Al(s)": [1.84]}, "own_bonds_Å": {"Al1–F2": 1.66, "Al1–F3": 1.79, "Al1–F4": 1.8}, "bader_charge_e": "not given, as its basins were doubtful", "work_function_eV": {"the_layer_alone": 4.19, "with_it": 4.62}, "to_the_nearest_spectators_Å": ["Al1–C(l) 1.93", "F4–C(l) 3.03", "F3–C(l) 4.09"], "structure_Å": "Al1 0.00 0.00 1.11; F2 -0.14 0.50 2.69; F3 1.56 -0.84 0.85; F4 -0.88 -1.56 0.89; Al(s) -0.86 -1.97 -0.90; Al(s) 0.90 2.70 -0.15; Al(s) 2.05 -1.42 -0.97; C(l) -0.43 1.09 -0.43; C(l) -0.61 -3.95 -0.95; C(l) 4.95 0.93 -0.59"}, "notes": ["AlF3* is bound differently on the clean face (Al to 4 Al and 1 Ta; F to 1 Al (×2)), so the two faces' values are of unlike states."], "doubts": ["Some of these results are doubtful; see the notes after them."], "notes_on_the_results": {"doubts": ["AlF3*, with the layer, moves an atom of the slab by about 1.7 Å, so it doesn't simply lie on the face as that was cut."]}, "run_times": ["a search for a fragment's layers with the learned potential PET-MAD (102 atoms): 2,537 s on 16 vCPUs (AMD EPYC).", "anneals by molecular dynamics, and relaxations with a learned potential, and not DFT (96 atoms): 113 s on one shared H100.", "relaxations with a learned potential, and not DFT, 2 runs (96 to 100 atoms): 2 s each on one shared H100.", "rev-vdW-DF2 relaxation of a slab in our DFT code, 7 runs (96 to 100 atoms): 76 to 343 s each on 16 vCPUs (AMD EPYC, Intel Xeon).", "rev-vdW-DF2 single point on a slab in our DFT code, with a search for lower electronic states, 6 runs (96 to 100 atoms): 20 to 300 s each on 16 vCPUs (AMD EPYC, Intel Xeon).", "a search for a fragment's poses with the learned potential PET-MAD (88 atoms): 773 s on 16 vCPUs (Intel Xeon).", "a search for a fragment's poses among spectators with the learned potential PET-MAD (100 atoms): 1,127 s on 16 vCPUs (AMD EPYC).", "r²SCAN+rVV10 single point on a slab in our DFT code, with a search for lower electronic states, 3 runs (96 to 100 atoms): 124 to 445 s each on 16 vCPUs (AMD EPYC, Intel Xeon).", "optB88-vdW single point on a slab in our DFT code, with a search for lower electronic states, 3 runs (96 to 100 atoms): 94 to 138 s each on 16 vCPUs (Intel Xeon).", "RPBE single point on a slab in our DFT code, with a search for lower electronic states, 3 runs (96 to 100 atoms): 48 to 140 s each on 16 vCPUs (AMD EPYC, Intel Xeon).", "rev-vdW-DF2 force constants of an adsorbate by finite differences in our DFT code (100 atoms): 554 s on 16 vCPUs (Intel Xeon)."]}